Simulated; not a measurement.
{"what": "The passage of one Cr atom through monolayer 1H-TaS₂ with no defect.", "series": ["Metals through monolayer 1H-TaS₂ with no defect (the metal changes)", "Cr through openings in monolayer 1H-TaS₂ (the opening changes)", "Cr through sheets with no defect (the sheet changes)"], "method": "Plane-wave PAW DFT in our DFT code, with a smooth cutoff about 480 eV, Gaussian smearing of 0.1 eV, a dipole correction and a search for lower electronic states at each minimum and top. Structures, and every value that names no other method, are from rev-vdW-DF2 on a shifted 2×2 k-mesh, at its own lattice constant. The values of r²SCAN+rVV10, RPBE are single points at those structures, and not their own minima or saddles. RPBE has no dispersion. In our tests r²SCAN+rVV10 made cells of this sheet magnetic with no guest, which is probably false and makes that method's values noisy. Each value under energies includes the change that rev-vdW-DF2 gave on a shifted 4×4 k-mesh. The periodic cell is neutral, with one guest, and the sheet free-standing, with no substrate, metal film or field. Energies are static, with no zero-point or thermal terms, and with collinear spin and no spin–orbit coupling.", "search": "The learned potential PET-MAD-S 1.6 proposed the structures: it dropped the atom on up to ten spots of each face (or of one, where they're alike) and put it at 16 random places in the sheet, all within 2.5 Å of the cell's middle, and relaxed 14 ways through, of which 3 had their minima relaxed in DFT. The minima and tops given here were then relaxed in rev-vdW-DF2, with every atom free and the cell fixed, the tops by a climbing elastic band. The atom was also dropped on any of the usual sites that those lacked in rev-vdW-DF2 itself. The path is the lowest over all those hops, which may be joined through copies by symmetry. Hops that looked far lower than the highest weren't climbed. No path was tried on which the atom stays behind in place of one of the sheet's, so a lower route may exist.", "lab_check": "The barriers are unchecked, as we found no measured one for a metal's passage through a known opening. Against related measurements, mostly on supported sheets or bulk crystals, r²SCAN+rVV10 missed two of our marks. Taking a top under the free atom's energy plus 0.3 eV as passable, it gave 4 of 5 reported outcomes (3 of them inferred with DFT's help), but not the only one that was blocked, Au at bilayer silica. For K on graphene it gave a binding 46% (0.46 eV) stronger, and a height just over 7% lower, than those on graphite, against marks of 25% and 7%. It met our marks on 6 bond lengths in graphene's holes (1.2% off on average; 4 are EXAFS fits of N-doped carbon powders) and on adatoms' sites and magnetism (5 of 6 right, but not Co's site).", "known_errors": "The search can miss a lower path or minimum. A second one, with other random starts and twice the effort, moved 5 of 58 random cases' barriers by over 0.1 eV: one down by 0.4 eV (53%), and four up by 8 to 14%. Another learned potential led DFT to a barrier over 0.1 eV lower in 2 of 27 (by 4 to 5%), and to such a deeper minimum in 1 of 28 (by 7% of its binding). Cells about twice as large moved 10 barriers by 0.05 eV on average (1.5% of their mean, but 45% of the smallest), and their binding energies by up to 7%, though the cases that depend most on the k-mesh weren't among them. In 4 cases VASP, on the same structures, differed by up to 0.02 eV in the barrier (at most 8%) and up to 0.13 eV in the binding energy (29% of that one).", "definitions": "A minimum counts if the guest has pulled none of the sheet's atoms from its place, or else only where no other was found. A landing is the lowest such one that an atom dropped from that side relaxed into, which can lie within the sheet, or at which the proposed paths stopped at over 2.1 Å from the middle on that side, if the way from there has the same top. A barrier is the path's top over that landing, so it leaves out the energy to get away again afterwards. The binding energy is the free atom's and the empty sheet's, less that of the deepest minimum that counts, which needn't lie on the path. A height is over the sheet's middle plane, as that lies about the atom. The solid metal is antiferromagnetic bcc Cr.", "empty_sheet": {"cell": "Ta16S32", "unstrained_lattice_constant_A": 3.325, "faces_are_alike": true, "widest_straight_channel_radius_to_the_nuclei_A": 1.92, "cell_moment_muB": {"rev-vdW-DF2": 0.0, "r²SCAN+rVV10": 0.02, "RPBE": 0.05}, "work_function_of_the_upper_face_eV": 6.12}, "free_atom_moment_muB": {"rev-vdW-DF2": 6.0, "r²SCAN+rVV10": 6.0, "RPBE": 6.0}, "outcome": "In rev-vdW-DF2 the cell's moment is 3 μB at the upper landing and 1 at the top, so the barrier assumes that the spin changes freely on the way.", "energies": {"barrier_from_above_eV": {"rev-vdW-DF2": 2.99, "r²SCAN+rVV10": 3.73, "RPBE": 3.15}, "binding_energy_eV": {"rev-vdW-DF2": 3.63, "r²SCAN+rVV10": 3.07, "RPBE": 2.88}, "top_over_the_free_atom_eV": {"rev-vdW-DF2": -0.64, "r²SCAN+rVV10": 0.66, "RPBE": 0.27}, "deepest_minimum_over_the_solid_metal_eV": {"rev-vdW-DF2": 0.7}, "top_over_the_solid_metal_eV": {"rev-vdW-DF2": 3.69}}, "agreement": {"barrier_from_above": "The 3 functionals span 0.74 eV (25% of rev-vdW-DF2's value), and agree on the sign.", "binding_energy": "The 3 functionals span 0.75 eV (21% of rev-vdW-DF2's value), and agree on the sign.", "top_over_the_free_atom": "The 3 functionals span 1.30 eV (203% of rev-vdW-DF2's value), and differ in sign."}, "rates": {"about": "log₁₀ of the passages a second of an atom at the upper landing, by Arrhenius's law with an assumed, and not calculated, attempt frequency of 10¹³ per second. It leaves out getting away on the far side, and the atom's leaving by easier ways.", "at_100_C": {"rev-vdW-DF2": -27.4, "r²SCAN+rVV10": -37.4, "RPBE": -29.5, "spread_in_decades": 10.0}, "at_400_C": {"rev-vdW-DF2": -9.4, "r²SCAN+rVV10": -14.9, "RPBE": -10.6, "spread_in_decades": 5.5}}, "landing_from_above": {"height_A": 2.16, "nearest_neighbours_A": {"S": [2.18, 2.18, 2.19], "Ta": [2.89, 2.89, 2.9]}, "guest_hirshfeld_moment_muB": 2.68, "guest_bader_charge_e": 0.9, "largest_move_of_a_sheet_atom_A": 0.2, "cell_moment_muB": {"rev-vdW-DF2": 2.53, "r²SCAN+rVV10": 3.84, "RPBE": 3.32}, "about_the_moments": "On the finer k-mesh rev-vdW-DF2 gives the cell 2.3 μB, so these moments, and the splitting of any levels, come partly from the coarser one.", "work_function_of_the_upper_face_eV": 5.6}, "top_of_the_path": {"height_A": -0.31, "nearest_neighbours_A": {"S": [2.21, 2.26, 2.35, 2.43, 2.6], "Ta": [2.43, 2.56, 2.74, 3.11]}, "guest_hirshfeld_moment_muB": 0.92, "guest_bader_charge_e": 0.76, "sheet_bonds_opened": ["S–Ta from 2.48 to 4.10 Å", "S–Ta from 2.48 to 3.67 Å"], "largest_move_of_a_sheet_atom_A": 1.18, "cell_moment_muB": {"rev-vdW-DF2": 1.14, "r²SCAN+rVV10": 1.03, "RPBE": 1.22}, "work_function_of_the_upper_face_eV": 5.83, "energy_of_bending_the_sheet_alone_eV": 4.3}, "path": {"about": "From above to below, in rev-vdW-DF2, without the finer mesh. Energies count from the landing from above, and the images' include the smearing's entropy.", "steps": [{"minimum_eV": 0.0, "height_A": 2.16, "nearest_neighbours_A": {"S": [2.18, 2.18, 2.19], "Ta": [2.89, 2.89, 2.9]}}, {"hop": "not climbed, as it looked far lower than the highest"}, {"minimum_eV": 1.23, "height_A": 1.17, "nearest_neighbours_A": {"S": [2.16, 2.21, 2.42, 2.59], "Ta": [2.48, 2.64, 3.08]}}, {"hop": "climbed", "top_eV": 1.58, "images_height_A": [1.17, 1.08, 0.75, 0.42, 0.39, 0.3], "images_eV": [1.23, 1.34, 1.58, 1.45, 1.18, 1.12], "images_cell_moment_muB": [0.0, 0.4, 0.7, 0.5, 0.4, 0.8]}, {"minimum_eV": 1.12, "height_A": 0.3, "nearest_neighbours_A": {"S": [2.28, 2.28, 2.31, 2.38, 2.39], "Ta": [2.58, 2.93, 2.97, 3.26]}}, {"hop": "climbed", "top_eV": 2.92, "images_height_A": [0.3, 0.41, 0.39, 0.23, -0.05, -0.13, -0.27], "images_eV": [1.12, 1.26, 1.56, 2.3, 2.74, 2.93, 2.9], "images_cell_moment_muB": [0.8, 0.3, 0.6, 0.9, 0.9, 0.6, 1.1]}, {"minimum_eV": 2.89, "height_A": -0.27, "nearest_neighbours_A": {"S": [2.22, 2.27, 2.32, 2.34, 2.58], "Ta": [2.54, 2.59, 2.73, 3.25]}}, {"hop": "climbed", "top_eV": 3.02, "images_height_A": [-0.27, -0.31, -0.94, -1.13, -1.16, -1.11], "images_eV": [2.9, 3.03, 1.87, 1.3, 1.24, 1.06], "images_cell_moment_muB": [1.1, 1.1, 0.0, 0.0, 0.0, 0.0]}, {"minimum_eV": 1.07, "height_A": -1.11, "nearest_neighbours_A": {"S": [2.1, 2.35, 2.35, 2.42], "Ta": [2.56, 2.57, 3.07, 3.15]}}, {"hop": "not climbed, as it looked far lower than the highest"}, {"minimum_eV": 0.0, "height_A": -2.16, "nearest_neighbours_A": {"S": [2.18, 2.18, 2.19], "Ta": [2.89, 2.89, 2.9]}}], "higher_paths_tops_eV": [3.05, 3.13]}, "structures": {"about": "Cartesian positions in Å, from rev-vdW-DF2, of the guest and of 24 of the sheet's atoms about its way.", "cell": [[13.302, 0.0, 0.0], [-6.651, 11.52, 0.0], [0.0, 0.0, 17.0]], "empty": ["Ta 0.00 1.92 0.00", "S 1.66 0.96 1.57", "S 1.66 0.96 -1.57", "S 0.00 3.84 1.57", "S 0.00 3.84 -1.57", "Ta 3.34 -3.84 0.00", "Ta 1.66 -0.96 0.00", "S 3.32 -1.92 1.56", "S 3.32 -1.92 -1.56", "Ta 3.31 1.92 0.00", "Ta -3.32 -3.83 0.00", "S -1.67 -4.80 1.57", "S -1.67 -4.80 -1.56", "S -3.33 -1.92 1.57", "S -3.33 -1.92 -1.57", "Ta -3.33 1.92 0.00", "S -1.66 0.96 1.57", "S -1.66 0.96 -1.57", "Ta -0.01 -3.83 0.00", "S 1.66 -4.80 1.55", "S 1.66 -4.80 -1.55", "Ta -1.67 -0.96 0.00", "S 0.00 -1.92 1.57", "S 0.00 -1.92 -1.57"], "landing_from_above": ["Cr 0.00 -0.01 2.21", "Ta 0.00 1.95 0.07", "S 1.82 1.05 1.63", "S 1.64 0.95 -1.49", "S 0.00 3.88 1.60", "S 0.00 3.83 -1.54", "Ta 3.30 -3.83 0.00", "Ta 1.68 -0.97 0.07", "S 3.36 -1.94 1.60", "S 3.32 -1.91 -1.54", "Ta 3.38 1.95 -0.03", "Ta -3.30 -3.83 0.00", "S -1.67 -4.85 1.53", "S -1.68 -4.79 -1.60", "S -3.36 -1.94 1.60", "S -3.32 -1.92 -1.54", "Ta -3.38 1.95 -0.03", "S -1.82 1.05 1.63", "S -1.64 0.95 -1.49", "Ta 0.00 -3.91 -0.03", "S 1.67 -4.85 1.53", "S 1.68 -4.79 -1.60", "Ta -1.68 -0.97 0.07", "S 0.00 -2.11 1.62", "S 0.00 -1.90 -1.49"], "top_of_the_path": ["Cr -0.07 -0.60 -0.35", "Ta 0.08 2.09 0.17", "S 1.78 1.32 2.05", "S 1.68 0.76 -1.15", "S 0.00 3.93 1.69", "S 0.06 3.84 -1.49", "Ta 3.38 -3.89 0.18", "Ta 2.15 -0.68 0.90", "S 3.65 -2.12 2.00", "S 3.20 -1.85 -1.11", "Ta 3.41 2.00 0.22", "Ta -3.41 -3.95 -0.24", "S -1.67 -4.66 1.39", "S -1.69 -4.85 -1.71", "S -3.32 -1.91 1.12", "S -3.88 -2.24 -2.11", "Ta -3.30 1.92 -0.10", "S -1.57 0.55 1.18", "S -1.44 1.11 -1.75", "Ta -0.04 -3.71 -0.19", "S 1.56 -4.77 1.52", "S 1.71 -4.72 -1.55", "Ta -2.41 -0.94 -0.91", "S 0.21 -1.90 1.47", "S -0.40 -2.04 -2.00"]}, "run_times": ["relaxation with rev-vdW-DF2 in our DFT code (3 atoms): 9 s on 8 vCPUs (AMD EPYC).", "starting structures, relaxed by the learned potential PET-MAD-S 1.6 (48 atoms): 29 s on 4 vCPUs (AMD EPYC).", "rev-vdW-DF2 relaxations in our DFT code, with searches for lower electronic states, 20 runs (48 to 49 atoms): 63 to 655 s each on 16 vCPUs (AMD EPYC, Intel Xeon).", "a search for resting places and paths, by the learned potential PET-MAD-S 1.6 (49 atoms): 911 s on 8 vCPUs (Intel Xeon).", "rev-vdW-DF2 climbing elastic band in our DFT code, with a search for lower electronic states at its top, 8 runs (49 atoms): 1,221 to 1,680 s each on 16 vCPUs (AMD EPYC, Intel Xeon).", "single points in our DFT code, with searches for lower electronic states, by rev-vdW-DF2, r²SCAN+rVV10, RPBE, 4 runs (1 to 49 atoms): 72 to 1,854 s each on 16 vCPUs (AMD EPYC, Intel Xeon).", "single points in our DFT code, with searches for lower electronic states, by rev-vdW-DF2 (48 atoms): 130 s on 16 vCPUs (AMD EPYC).", "rev-vdW-DF2 relaxation of the solid metal in our DFT code (2 atoms): 17 s on 8 vCPUs (AMD EPYC)."]}